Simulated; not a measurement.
{"compound": "Al2(C4H10NO)2(Me)4", "formula": "C12H32Al2N2O2", "g_per_mol": 290.4, "ligands_with_charges_guessed_from_their_bond_lengths": {"C4H10NO": "CNCCC[O-], bound by 1 N and 1 O to 2 metal atoms", "Me": "[CH3-], bound by 1 C"}, "crystal": "The start is a measured structure (at 120 K, Willner et al., 2008, doi:10.1039/b811792f; COD 7004761). As it's used here, it's in P2_1/c and is made of molecules, with 2 C12H32Al2N2O2 in a primitive cell.", "method": "Plane-wave PAW DFT in VASP 6.6.1, at 520 eV, without spin–orbit coupling. rev-vdW-DF2 relaxed the crystal, with its cell and in its starting symmetry unless a mode at Γ proved clearly unstable, and the free molecule. r²SCAN-D4, r²SCAN+rVV10 and, in all but the dearest crystals, PBE0-D4 are single points on those structures. The compound is taken to stay this crystal and to evaporate whole: melting, other crystal forms, the loss of a ligand and decomposition weren't calculated, so a value doesn't show that it can be sublimed. Each molecule is in a cube that keeps it over 9 Å from its images, with a dipole correction. The crystal's k-mesh is 3×2×2 for its energies, in a primitive cell of 6.5×11.2×11.6 Å. PBE0's exact exchange is cut off at 7 Å in both phases. No other size of molecule was tried in the vapour. Every method shares rev-vdW-DF2's harmonic vibrations. The crystal has no thermal expansion or disorder, which overstates the entropy of sublimation and the pressure. The gas is ideal, with one conformer and any mirror image. Above its melting point the real pressure is the liquid's, which is lower. The vibrations come from finite differences, of 0.015 Å in the gas and 0.015 Å in the crystal, in a cell of 200 atoms at one k-point, with Phonopy and no dipole–dipole correction. Imaginary modes count as real, and none as under 8 cm⁻¹. By our own approximation, each group that can turn has a weak further spring, so that its entropy tends to a free rotor's and doesn't grow without limit.", "known_errors": ["In a check against measurements, rev-vdW-DF2 met our marks for enthalpies and temperatures, but missed our mark for changes between like compounds. They're mostly halides, carbonyls, cyclopentadienyls and β-diketonates, with no amide or alkoxide. Some vibrations, single points and gases' shapes were redone after its first scores.", "On 69 measured crystals the enthalpy's mean error was 13% in rev-vdW-DF2, 13% in r²SCAN-D4, 19% in r²SCAN+rVV10 and 11% in PBE0-D4, with biases of +8%, +3%, +17% and +3%. Part of that is the measurements', as two of one compound differ by 13% on average, in the 39 that have several. In rev-vdW-DF2 the change between 92 like pairs was off by 14 kJ/mol (81% of its mean size), with the right sign in 40 of the 53 changes of 10 kJ/mol or more.", "On 29, the kelvins at which a measured pressure is reached were off by 8%, 12%, 8% and 12%, in that order of methods, and the pressures by a mean 1.0, 1.6, 1.0 and 1.7 powers of ten. For the 16 metal-organics, hypothetical packings included, log10 of the calculated pressure over the measured one averaged +1.2, +1.9, +0.1 and +2.4, and 9 M(acac)3's entropies of sublimation were 12 to 20% too high, which r²SCAN+rVV10's high enthalpies offset.", "Hypothetical packings were off by 24% in 25 enthalpies and 15% in 6 temperatures, in rev-vdW-DF2. The worst temperature, ZrBr4's, was off by -44%.", "A second DFT program, our DFT code, repeated 44 early crystals' static energies on the same structures. It differed by a mean 1.5% in r²SCAN+rVV10, but was always lower in rev-vdW-DF2: by 4 to 7% for compounds with carbon, and by up to 18% for halides.", "In small crystals, 680 eV (six tested) or finer grids (five) moved the static energies by 0.6% at most. Another 3 Å on the least vacuum and the mesh's least repeat (eleven) moved them by up to 0.3%, or 2% in SbI3. A larger cell for the vibrations moved six crystals' entropies by up to 1.6%, and their lowest optical modes by up to 7%, but in 39 whose first cell had forces of over 0.04 eV/Å it moved the entropy by up to 6%, and in 17 of those a low mode by 10 to 58%. ", "For a random 30 early molecules of over 35 atoms, a longer search of the gas's shapes, from another seed, gained at most 0.6 kJ/mol (0.3% of the static energy). "], "spin": {"net_unpaired_electrons": "0", "about": "No other spin of the crystal's own molecule was calculated. The monomer's spin was chosen separately."}, "sublimation": [{"change": "Al2(C4H10NO)2(Me)4, crystal → Al2(C4H10NO)2(Me)4, gas", "static_energy_kJ_per_mol": {"rev-vdW-DF2": 138.2, "r²SCAN-D4": 126.2, "r²SCAN+rVV10": 140.6, "PBE0-D4": 119.3, "range": "21.3 kJ/mol, 16% of their mean size"}, "enthalpy_at_298_K_kJ_per_mol": {"rev-vdW-DF2": 132.5, "r²SCAN-D4": 120.6, "r²SCAN+rVV10": 134.9, "PBE0-D4": 113.7, "range": "21.2 kJ/mol, 17% of their mean size"}, "entropy_at_298_K_and_1_bar_J_per_mol_K": 231, "zero_point_change_kJ_per_mol": -5.0}, {"change": "1/2 Al2(C4H10NO)2(Me)4, crystal → AlC6H16NO (the monomer), gas", "static_energy_kJ_per_mol": {"rev-vdW-DF2": 124.8, "r²SCAN-D4": 123.6, "r²SCAN+rVV10": 132.6, "PBE0-D4": 117.6, "range": "15.0 kJ/mol, 12% of their mean size"}, "enthalpy_at_298_K_kJ_per_mol": {"rev-vdW-DF2": 118.3, "r²SCAN-D4": 117.1, "r²SCAN+rVV10": 126.1, "PBE0-D4": 111.0, "range": "15.1 kJ/mol, 13% of their mean size"}, "entropy_at_298_K_and_1_bar_J_per_mol_K": 220, "zero_point_change_kJ_per_mol": -6.4}], "vapour_pressure_over_the_crystal": {"°C": [25, 100, 150, 200], "log10_Pa": {"r²SCAN-D4": [-3.7, 0.4, 2.4, 3.9], "r²SCAN+rVV10": [-5.6, -1.1, 1.0, 2.6], "PBE0-D4": [-2.6, 1.3, 3.2, 4.6]}, "K_at_which_it_is_133_Pa_(1_Torr)": {"rev-vdW-DF2": 431, "r²SCAN-D4": 416, "r²SCAN+rVV10": 456, "PBE0-D4": 393, "range": "63 K, 15% of their mean size"}, "share_of_the_molecules_there": {"Al2(C4H10NO)2(Me)4": {"rev-vdW-DF2": 0.07, "r²SCAN-D4": 0.59, "r²SCAN+rVV10": 0.28, "PBE0-D4": 0.64}, "AlC6H16NO (the monomer)": {"rev-vdW-DF2": 0.93, "r²SCAN-D4": 0.41, "r²SCAN+rVV10": 0.72, "PBE0-D4": 0.36}}}, "parts_of_the_first_static_energy_kJ_per_mol": {"parting_the_rigid_molecules_in_rev-vdW-DF2": 146.4, "their_relaxing_in_the_gas_in_rev-vdW-DF2": -8.2, "the_D4_term_of_r²SCAN-D4": 70.3, "the_D4_term_of_PBE0-D4": 110.8}, "in_rev-vdW-DF2": {"mean_bonds_Å": {"measured": {"Al–O": 1.897, "Al–C": 1.99, "Al–N": 2.176}, "relaxed_crystal": {"Al–O": 1.917, "Al–C": 2.009, "Al–N": 2.201}, "gas": {"Al–O": 1.916, "Al–C": 2.002, "Al–N": 2.232}}, "crystal": {"density_g_per_cm3": 1.14, "short_contacts_between_molecules_Å": {"H···H": 1.95, "C···H": 2.63, "N···H": 2.97}, "lowest_optical_modes_at_Γ_cm-1": "9 25 40 49 55 59 59 59 63 73 74 79", "space_group": "P2_1/c", "hall_symbol": "-P 2ybc", "cell_Å_and_degrees": [6.534, 11.601, 11.162, 90.0, 91.042, 90.0], "fractional_sites": "Al 0.0442 0.4517 0.6241; O 0.1101 0.5757 0.5282; N 0.2631 0.5153 0.7610; C 0.2012 0.6853 0.5501; C 0.3783 0.6804 0.6397; C 0.2173 0.4752 0.8830; C 0.3110 0.6401 0.7624; C 0.2091 0.3054 0.6220; C 0.7968 0.4661 0.7271; H 0.0839 0.7458 0.5837; H 0.2548 0.7199 0.4640; H 0.4441 0.7678 0.6481; H 0.5009 0.6239 0.6062; H 0.3458 0.4930 0.9462; H 0.1864 0.3820 0.8824; H 0.0805 0.5204 0.9143; H 0.4316 0.6579 0.8310; H 0.1712 0.6867 0.7888; H 0.1366 0.2328 0.5734; H 0.2470 0.2727 0.7129; H 0.3575 0.3206 0.5780; H 0.6641 0.4309 0.6761; H 0.8062 0.4194 0.8132; H 0.7625 0.5571 0.7485; H 0.3958 0.4744 0.7359"}, "gas": {"Al2(C4H10NO)2(Me)4": {"search": "The learned potential OrbMol-v2 relaxed 16 shaken starts, with any groups turned, and no other isomer tried. DFT relaxed the shape that it has in the crystal's start, and the potential's lowest. They ended within 0.3 kJ/mol.", "ligand_atoms_at_bonding_distance": "Al has 2 C and 1 N and 2 O (×2)", "dipole_D": 0.0, "symmetry_within_0.3_Å": {"symmetry_number": 1}, "lowest_modes_cm-1": "27 51 56 63 85 92 99 106 108 111 120 131", "structure_Å": "Al -0.737 0.986 0.862; Al 0.737 -0.986 -0.862; O -0.789 -0.803 0.389; O 0.789 0.803 -0.389; N -2.642 0.654 1.978; N 2.642 -0.654 -1.978; C -1.333 -1.960 1.009; C 1.333 1.960 -1.009; C -2.759 -1.760 1.501; C 2.759 1.760 -1.501; C -2.896 1.733 2.948; C 2.896 -1.733 -2.948; C -2.875 -0.679 2.566; C 2.875 0.679 -2.566; C -1.733 2.305 -0.281; C 0.298 1.448 2.504; C 1.733 -2.305 0.281; C -0.298 -1.448 -2.504; H -0.695 -2.262 1.864; H -1.312 -2.789 0.279; H 0.695 2.262 -1.864; H 1.312 2.789 -0.279; H -3.116 -2.717 1.920; H -3.421 -1.518 0.648; H 3.116 2.717 -1.920; H 3.421 1.518 -0.648; H -3.925 1.691 3.348; H -2.732 2.705 2.464; H -2.187 1.637 3.781; H 3.925 -1.691 -3.348; H 2.732 -2.705 -2.464; H 2.187 -1.637 -3.781; H -3.867 -0.715 3.059; H -2.115 -0.834 3.353; H 3.867 0.715 -3.059; H 2.115 0.834 -3.353; H -2.735 2.613 0.070; H -1.879 1.878 -1.292; H -1.173 3.245 -0.429; H 1.381 1.462 2.291; H 0.047 2.435 2.932; H 0.156 0.713 3.319; H 2.735 -2.613 -0.070; H 1.879 -1.878 1.292; H 1.173 -3.245 0.429; H -0.156 -0.713 -3.319; H -1.381 -1.462 -2.291; H -0.047 -2.435 -2.932; H -3.298 0.771 1.196; H 3.298 -0.771 -1.196"}, "AlC6H16NO (the monomer)": {"search": "The learned potential OrbMol-v2 relaxed 24 shaken starts, with its groups turned and its ligands swung about the metal. DFT relaxed the shape that it has in the crystal's start, and the potential's lowest. They ended within 0.3 kJ/mol.", "net_unpaired_electrons": 0, "ligand_atoms_at_bonding_distance": "Al has 2 C and 1 N and 1 O", "dipole_D": 5.24, "symmetry_within_0.3_Å": {"symmetry_number": 1, "is_chiral": true}, "lowest_modes_cm-1": "63 77 98 111 131 145 153 196 229 241 268 299", "structure_Å": "Al -0.430 0.132 0.934; O 0.191 1.649 0.300; N -0.387 -0.835 -0.891; C 1.324 1.717 -0.529; C 1.136 0.921 -1.827; C -0.688 -2.282 -0.815; C 0.902 -0.571 -1.599; C -2.346 0.197 1.397; C 0.814 -0.936 2.045; H 2.234 1.335 -0.011; H 1.529 2.774 -0.787; H 2.032 1.032 -2.463; H 0.286 1.346 -2.392; H -0.699 -2.746 -1.815; H -1.664 -2.425 -0.333; H 0.081 -2.770 -0.202; H 0.906 -1.121 -2.558; H 1.704 -0.995 -0.970; H -2.519 0.856 2.265; H -2.760 -0.789 1.672; H -2.970 0.599 0.579; H 1.817 -1.070 1.602; H 0.975 -0.438 3.018; H 0.428 -1.944 2.279; H -1.133 -0.375 -1.430"}}}, "run_times": ["r²SCAN single point on a molecule, to choose its spin, in VASP, 2 runs (25 to 50 atoms): 38 to 47 s each on 16 vCPUs (AMD EPYC).", "rev-vdW-DF2 relaxation of a crystal and its cell in VASP (100 atoms): 944 s on 16 vCPUs (Intel Xeon).", "rev-vdW-DF2 force constants of a crystal by finite differences in VASP, 2 runs (200 atoms): 5,744 to 6,358 s each on 16 vCPUs (AMD EPYC, Intel Xeon).", "phonons and free energies from the force constants, in Phonopy (100 atoms): 4 s on 4 vCPUs (AMD EPYC).", "single points on a crystal, up to r²SCAN+rVV10, in VASP (100 atoms): 259 s on 16 vCPUs (AMD EPYC).", "single points on a crystal, up to PBE0, in VASP (100 atoms): 2,838 s on 16 vCPUs (AMD EPYC).", "rev-vdW-DF2 single point on a molecule in its crystal's shape, in VASP (50 atoms): 103 s on 16 vCPUs (AMD EPYC).", "a search of a molecule's shapes, with the learned potential OrbMol-v2, 3 runs (25 to 50 atoms): 38 to 55 s each on 8 vCPUs (AMD EPYC, Intel Xeon).", "rev-vdW-DF2 relaxation of a molecule in VASP, 4 runs (25 to 50 atoms): 191 to 764 s each on 16 vCPUs (AMD EPYC, Intel Xeon).", "rev-vdW-DF2 force constants of a molecule by finite differences in VASP, 7 runs (25 to 50 atoms): 1,400 to 2,038 s each on 16 vCPUs (AMD EPYC, Intel Xeon).", "single points on a molecule, up to r²SCAN+rVV10, in VASP, 2 runs (25 to 50 atoms): 224 to 341 s each on 16 vCPUs (AMD EPYC).", "single points on a molecule, up to PBE0, in VASP, 2 runs (25 to 50 atoms): 101 to 199 s each on 16 vCPUs (AMD EPYC, Intel Xeon)."]}